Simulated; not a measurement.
{"material": "amorphous SiO₂/largely crystalline HfO₂ with an oxide layer of 75% P and 25% Nd", "family": "dipole layers between amorphous silica and largely crystalline hafnia", "design": {"dopant": "P", "codopant": "Nd", "share": 25}, "added_cations_1e14_per_cm2": {"Nd": 1.81, "P": 5.44}, "method": "Learned potentials made this structure. NEP89 quenched the two films, and PET-MAD relaxed them, and then, with every mass set to 25 u, melted the middle of the stack at 5000 K, held it at 3200 K for 4.5 ps, cooled it to 1400 K in 9 ps and then to 100 K, and relaxed it. r²SCAN in our DFT code at 500 eV (PAW, Γ point, dipole correction) then relaxed it for up to 12 steps, towards 0.12 eV/Å. Atoms tagged 0 stayed where the potentials put them, and those tagged 2 moved as one body. The undoped stacks' and crystalline oxides' values were calculated beforehand in our DFT code, with the same PAW files. A threshold shift is the vacuum step of a blank, which is the same stack with a layer of HfO₂, less this stack's. The learned potential is poor for open 4f shells, so it melted La in place of Nd, and only the DFT relaxation tells the two apart. There Nd is trivalent, with its 4f electrons held in the core, so their levels are left out of the gap. In trials with P alone, no chain of bonds joined the silica to the hafnia in 3 of 16 cells. The shift of such a cell is that of two separate faces with the oxide between them, and not of a bonded gate stack.", "check_against_measurements": "This method missed its check: for six elements, differences between mean shifts were 0.32 V off, where 0.25 was allowed and predicting no change gives 0.44. That supports a large change's direction, and not its size. The other quantities are unchecked. No measured shift was compared for Nd. No measured shift was compared for P.", "limits": "There is no silicon channel, gate metal or fixed charge, and the layer was put at the interface by hand. The potentials have no explicit long-range electrostatics. PET-MAD's energies favour large dipoles more than r²SCAN's do, so it probably exaggerates differences between layers. The slab's free faces can set its gap. The melt's height is fixed by an assumed volume for each oxide, which the added thickness mostly repeats.", "note": "This is one small glass. Its step scatters from glass to glass by 0.6 to 1.2 V, depending on the layer, so only the mean of many is a prediction. A state's shares are as our DFT code divides it among the atoms, and another division would give other shares.", "caution": "Some of these results are doubtful; see the notes after them.", "zero_of_the_shifts": "The blank only adds HfO₂ to HfO₂, which should shift nothing, yet its vacuum step lies 0.26 ± 0.05 V from that of the stack with no layer, for an unknown cause. So the zero of these shifts is unsure by about that much, and those from the blank were mostly more negative than the measured ones.", "threshold_shift_of_all_cells_V": {"mean": -0.706, "standard_error": 0.099, "cells": 126, "mean_from_the_stack_with_no_layer": -0.432}, "r2SCAN": {"vacuum_step_hafnia_less_silica_eV": -0.58, "slab_gap_eV": 4.131, "highest_filled_state_shares": {"O": 0.95, "Si": 0.0, "Hf": 0.05, "P": 0.0, "Nd": 0.0}, "lowest_empty_state_shares": {"O": 0.38, "Si": 0.0, "Hf": 0.62, "P": 0.0, "Nd": 0.0}, "threshold_shift_V": -0.194, "largest_force_left_eV_per_angstrom": 0.111, "dopants": {"Nd": {"effective_coordination_number": 4.15, "oxygen_bond_angstrom": 2.331, "share_of_its_oxygens_on_Si": 0.3, "share_of_its_oxygens_on_Hf": 0.3}, "P": {"effective_coordination_number": 3.82, "oxygen_bond_angstrom": 1.537, "share_of_its_oxygens_on_Si": 0.18, "share_of_its_oxygens_on_Hf": 0.5}}, "Si_O_Si_bridges": 45, "oxygens_on_one_Si": 6, "O_O_bonds": 0}, "structure_from_the_learned_potentials": {"cell_angstrom": [10.5, 10.5, 30.0], "elements": "O O O O O O Si O O O O Si O Si O O O O O O Si Si O O O Si O O Si Si O O Si O O O Si Si O O O Si O Si O Si O O O O O Si Si Si O O Si Si O Si O Si O Si O O O Si O O O Si O O O Hf O O O Hf Hf Hf O O O Hf Hf O O O O O O O O O O O Hf O O Hf O Hf O Hf O O Hf Hf O O Hf O O Hf Hf Hf O O O O O Hf Hf Hf O O O O O O Hf O O O Hf Hf O O Hf Hf O O O P O P P O O Nd O O O O O O O P O O P O P Nd O O O O", "tags": "10001101011011010100010001101011110100110100101110011000110110110010001012112222121121221212222111111221211221212112211222212111121221121112221211111111111111111111111111", "positions_angstrom": [[10.186, 5.565, 12.387], [0.661, 9.747, 8.056], [6.392, 0.08, 5.791], [7.056, 6.276, 7.68], [9.016, 1.241, 11.794], [6.572, 4.468, 9.571], [3.548, 4.322, 8.302], [0.844, 0.812, 13.065], [1.014, 5.761, 5.433], [2.852, 8.424, 9.643], [4.037, 9.703, 11.67], [2.032, 4.522, 5.732], [3.939, 6.998, 11.521], [6.931, 9.349, 9.774], [0.21, 8.219, 5.938], [8.572, 2.091, 9.358], [8.786, 9.761, 6.78], [3.558, 5.352, 9.534], [6.623, 9.384, 8.205], [3.448, 2.837, 8.95], [7.683, 5.137, 8.611], [4.128, 8.422, 10.733], [4.848, 4.446, 7.333], [6.923, 8.059, 5.855], [3.56, 4.6, 5.08], [10.271, 6.185, 9.386], [4.919, 4.527, 11.635], [0.083, 6.417, 7.844], [1.844, 9.669, 9.236], [8.781, 2.547, 7.805], [8.527, 8.993, 9.964], [2.311, 4.962, 11.912], [8.392, 8.755, 13.238], [9.661, 8.931, 12.267], [0.452, 0.403, 5.677], [0.37, 3.114, 11.901], [10.4, 6.648, 6.234], [6.131, 1.59, 6.358], [0.585, 4.917, 9.982], [8.457, 7.12, 13.592], [1.228, 3.154, 5.283], [0.774, 4.628, 11.56], [7.602, 1.926, 6.917], [0.953, 1.858, 6.244], [0.14, 7.485, 10.249], [5.069, 4.354, 5.726], [8.706, 5.878, 9.62], [5.722, 8.377, 10.255], [6.863, 2.688, 11.412], [2.431, 1.623, 6.853], [10.278, 2.245, 7.298], [10.2, 1.887, 12.694], [7.839, 1.584, 10.713], [3.51, 1.493, 8.045], [5.62, 2.829, 5.406], [5.017, 1.381, 7.512], [8.649, 5.655, 12.912], [6.425, 4.228, 11.167], [8.871, 6.285, 5.748], [3.667, 5.461, 11.151], [0.751, 9.926, 10.452], [7.275, 6.494, 6.089], [7.457, 5.196, 11.972], [9.994, 8.902, 10.696], [2.263, 4.556, 7.344], [8.531, 4.134, 7.673], [6.834, 0.344, 10.45], [10.399, 9.663, 6.61], [6.222, 5.468, 5.334], [3.064, 0.186, 8.855], [6.966, 9.322, 12.952], [7.186, 9.444, 6.67], [9.163, 0.036, 16.848], [4.076, 10.23, 24.908], [0.863, 9.298, 20.972], [10.48, 5.483, 19.686], [9.312, 2.584, 22.906], [7.572, 7.79, 24.862], [7.578, 10.233, 24.911], [5.824, 3.831, 24.49], [5.659, 2.304, 20.784], [7.575, 1.173, 23.385], [4.184, 0.714, 16.86], [7.778, 9.315, 21.142], [4.074, 2.537, 24.858], [2.439, 1.486, 17.157], [4.078, 6.418, 23.384], [9.325, 0.054, 23.097], [0.974, 8.141, 16.543], [4.073, 4.981, 24.916], [2.812, 10.082, 14.205], [2.318, 2.577, 22.905], [0.579, 4.977, 24.92], [9.32, 7.831, 22.905], [5.827, 0.054, 23.093], [6.199, 7.05, 19.921], [0.639, 1.417, 21.293], [6.84, 5.638, 17.668], [2.325, 2.696, 20.819], [6.612, 9.034, 18.424], [0.552, 3.905, 20.869], [5.828, 9.082, 24.483], [5.821, 2.581, 22.902], [7.623, 3.85, 18.022], [7.574, 4.982, 24.92], [9.512, 2.414, 20.766], [7.613, 1.775, 21.268], [0.569, 2.535, 24.861], [9.322, 3.832, 24.495], [5.948, 9.081, 20.417], [5.827, 5.302, 23.1], [9.532, 6.031, 17.807], [7.575, 6.421, 23.39], [4.066, 3.818, 20.744], [0.941, 0.165, 17.832], [2.329, 9.079, 24.483], [0.579, 6.415, 23.388], [9.58, 8.517, 20.947], [1.506, 4.635, 18.58], [2.334, 7.826, 22.898], [7.568, 2.539, 24.863], [4.082, 7.788, 24.856], [9.327, 5.305, 23.108], [2.381, 8.049, 20.804], [4.075, 1.168, 23.383], [4.915, 5.438, 19.87], [6.344, 3.932, 19.709], [0.609, 6.673, 21.23], [8.851, 6.82, 20.072], [0.584, 7.786, 24.855], [9.468, 1.186, 19.033], [2.327, 5.299, 23.098], [9.326, 9.084, 24.488], [9.606, 9.162, 18.857], [9.042, 3.93, 19.422], [0.577, 10.226, 24.914], [7.693, 7.228, 18.442], [5.926, 0.396, 17.67], [3.936, 1.403, 21.36], [2.323, 0.051, 23.094], [0.574, 1.167, 23.388], [2.325, 3.831, 24.49], [2.137, 6.054, 16.656], [5.828, 7.83, 22.898], [6.741, 2.146, 17.626], [2.15, 0.93, 13.995], [8.348, 8.111, 16.544], [10.003, 0.001, 18.253], [8.399, 3.238, 14.803], [3.981, 9.119, 20.634], [3.918, 5.219, 18.145], [4.995, 0.21, 13.319], [3.47, 8.252, 17.295], [1.568, 1.497, 15.304], [3.806, 6.45, 21.187], [7.068, 2.715, 14.461], [9.019, 9.454, 14.636], [8.649, 4.753, 14.283], [8.786, 3.467, 16.268], [2.593, 4.786, 17.532], [1.699, 7.328, 18.855], [3.184, 1.844, 13.345], [8.301, 9.545, 16.002], [9.563, 2.448, 14.103], [2.145, 7.636, 17.383], [10.102, 6.463, 15.818], [5.733, 0.581, 19.661], [2.51, 2.078, 18.987], [6.917, 10.136, 15.894], [2.681, 3.569, 16.65]]}, "structure_after_r2SCAN": {"cell_angstrom": [10.5, 10.5, 30.0], "elements": "O O O O O O Si O O O O Si O Si O O O O O O Si Si O O O Si O O Si Si O O Si O O O Si Si O O O Si O Si O Si O O O O O Si Si Si O O Si Si O Si O Si O Si O O O Si O O O Si O O O Hf O O O Hf Hf Hf O O O Hf Hf O O O O O O O O O O O Hf O O Hf O Hf O Hf O O Hf Hf O O Hf O O Hf Hf Hf O O O O O Hf Hf Hf O O O O O O Hf O O O Hf Hf O O Hf Hf O O O P O P P O O Nd O O O O O O O P O O P O P Nd O O O O", "tags": "10001101011011010100010001101011110100110100101110011000110110110010001012112222121121221212222111111221211221212112211222212111121221121112221211111111111111111111111111", "positions_angstrom": [[10.143, 5.235, 12.388], [0.661, 9.747, 8.056], [6.392, 0.08, 5.791], [7.056, 6.276, 7.68], [9.099, 1.208, 11.803], [6.562, 4.449, 9.542], [3.548, 4.322, 8.302], [0.902, 0.632, 13.125], [1.014, 5.761, 5.433], [2.855, 8.43, 9.675], [4.05, 9.629, 11.758], [2.032, 4.522, 5.732], [3.974, 6.955, 11.52], [6.954, 9.315, 9.777], [0.21, 8.219, 5.938], [8.616, 2.073, 9.355], [8.786, 9.761, 6.78], [3.554, 5.362, 9.518], [6.623, 9.384, 8.205], [3.448, 2.837, 8.95], [7.683, 5.137, 8.611], [4.141, 8.401, 10.762], [4.848, 4.446, 7.333], [6.923, 8.059, 5.855], [3.56, 4.6, 5.08], [10.284, 6.131, 9.392], [4.91, 4.454, 11.591], [0.083, 6.417, 7.844], [1.838, 9.662, 9.254], [8.781, 2.547, 7.805], [8.536, 8.876, 9.946], [2.31, 4.927, 11.874], [8.374, 8.529, 13.327], [9.577, 8.864, 12.304], [0.452, 0.403, 5.677], [0.598, 2.901, 11.832], [10.4, 6.648, 6.234], [6.131, 1.59, 6.358], [0.567, 4.82, 9.95], [8.57, 6.902, 13.644], [1.228, 3.154, 5.283], [0.808, 4.464, 11.515], [7.602, 1.926, 6.917], [0.953, 1.858, 6.244], [0.149, 7.39, 10.324], [5.069, 4.354, 5.726], [8.714, 5.852, 9.621], [5.72, 8.374, 10.247], [6.964, 2.69, 11.397], [2.431, 1.623, 6.853], [10.278, 2.245, 7.298], [10.337, 1.764, 12.693], [7.914, 1.554, 10.731], [3.51, 1.493, 8.045], [5.62, 2.829, 5.406], [5.017, 1.381, 7.512], [8.632, 5.46, 12.922], [6.428, 4.188, 11.136], [8.871, 6.285, 5.748], [3.678, 5.427, 11.138], [0.714, 9.858, 10.464], [7.275, 6.494, 6.089], [7.413, 5.201, 11.941], [9.975, 8.812, 10.74], [2.263, 4.556, 7.344], [8.531, 4.134, 7.673], [6.938, 0.3, 10.459], [10.399, 9.663, 6.61], [6.222, 5.468, 5.334], [3.064, 0.186, 8.855], [6.909, 9.006, 13.055], [7.186, 9.444, 6.67], [8.889, -0.473, 17.101], [3.987, 9.762, 25.102], [0.741, 8.794, 21.097], [10.336, 4.952, 19.924], [9.223, 2.116, 23.101], [7.483, 7.322, 25.057], [7.489, 9.765, 25.105], [5.734, 3.363, 24.685], [5.573, 1.902, 20.972], [7.486, 0.705, 23.58], [4.118, 0.269, 17.08], [7.672, 8.826, 21.285], [3.984, 2.069, 25.052], [2.298, 0.902, 17.378], [3.989, 5.949, 23.579], [9.236, -0.415, 23.291], [0.677, 7.526, 16.714], [3.984, 4.512, 25.11], [2.608, 9.556, 14.25], [2.229, 2.109, 23.1], [0.489, 4.509, 25.115], [9.231, 7.363, 23.099], [5.738, -0.414, 23.288], [6.04, 6.685, 20.051], [0.56, 0.928, 21.504], [6.657, 5.262, 17.872], [2.223, 2.214, 21.005], [6.532, 8.674, 18.571], [0.42, 3.412, 21.118], [5.739, 8.614, 24.677], [5.732, 2.113, 23.097], [7.579, 3.525, 18.176], [7.484, 4.514, 25.114], [9.416, 1.875, 20.96], [7.507, 1.31, 21.469], [0.479, 2.067, 25.055], [9.233, 3.364, 24.689], [5.833, 8.707, 20.545], [5.738, 4.834, 23.295], [9.272, 5.436, 18.056], [7.486, 5.952, 23.585], [3.957, 3.353, 20.796], [0.747, -0.446, 17.958], [2.24, 8.611, 24.678], [0.49, 5.946, 23.582], [9.467, 7.992, 21.137], [1.403, 4.1, 18.87], [2.245, 7.358, 23.093], [7.479, 2.071, 25.058], [3.993, 7.32, 25.05], [9.237, 4.837, 23.302], [2.278, 7.556, 20.976], [3.986, 0.7, 23.577], [4.813, 5.004, 19.956], [6.284, 3.531, 19.869], [0.493, 6.191, 21.421], [8.684, 6.288, 20.315], [0.494, 7.317, 25.049], [9.346, 0.527, 19.312], [2.238, 4.831, 23.292], [9.237, 8.616, 24.682], [9.434, 8.515, 18.982], [8.964, 3.354, 19.597], [0.487, 9.758, 25.108], [7.572, 6.833, 18.65], [5.917, 0.054, 17.814], [3.866, 0.971, 21.547], [2.234, -0.417, 23.289], [0.485, 0.699, 23.582], [2.235, 3.363, 24.685], [1.844, 5.443, 16.847], [5.739, 7.362, 23.093], [6.777, 1.799, 17.691], [2.082, 0.48, 14.205], [8.178, 7.614, 16.597], [9.83, -0.607, 18.438], [8.464, 2.984, 14.81], [3.863, 8.646, 20.773], [3.756, 4.724, 18.258], [4.861, -0.397, 13.705], [3.201, 7.688, 17.273], [1.402, 0.887, 15.52], [3.712, 5.96, 21.326], [7.245, 2.234, 14.509], [8.91, 9.158, 14.79], [8.468, 4.512, 14.255], [8.817, 3.335, 16.272], [2.408, 4.238, 17.74], [1.557, 6.816, 19.01], [3.262, 1.375, 13.832], [8.131, 9.072, 16.117], [9.756, 2.432, 14.092], [1.897, 7.068, 17.504], [9.829, 5.85, 16.03], [5.646, 0.227, 19.787], [2.261, 1.473, 19.202], [6.728, 9.646, 15.991], [2.478, 2.984, 16.904]]}, "notes_on_the_results": {"known_limit": "Where our DFT code holds a lanthanide's 4f shell in the core, it uses pslibrary's PAW files with an added f projector. That projector was set by agreement with VASP, so a repeat in VASP isn't wholly independent. "}, "run_times": ["melt and quench of 2 cells with the learned potential PET-MAD, 64 runs (170 atoms): 2,519 to 5,143 s each on 4 vCPUs (AMD EPYC, Intel Xeon).", "r²SCAN relaxation in our DFT code, 127 runs (170 atoms): 147 to 1,183 s each on 16 vCPUs (AMD EPYC, Intel Xeon).", "HSE06 single point in our DFT code, 4 runs (170 atoms): 701 to 963 s each on 16 vCPUs (Intel Xeon).", "r²SCAN relaxation in our DFT code (170 atoms): 905 s on 16 vCPUs (Intel Xeon)."]}